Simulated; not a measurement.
{"material": "amorphous Ge₂₂Se₇₈", "family": "selector and phase-change alloys", "design": {"base": "Se", "second": "Ge", "second_percent": 22, "third": null, "third_percent": 0, "fourth": null, "fourth_percent": 0}, "nominal_atomic_percent": {"Ge": 22.0, "Se": 78.0}, "method": "One cell of this glass, which learned potentials quenched from the melt and DFT then relaxed. One cell's values scatter about the glass's. The melts were cooled under a load, which was chosen to bring six trial glasses near their measured densities. So fast a quench leaves more disorder than a real glass has, and the composition may really crystallise or unmix. VASP then calculated the cells in r²SCAN+rVV10 at one k-point, without spin. A cell counts as relaxed if no force is over 0.15 eV/Å. A learned potential proposes how the ions follow a strain or a field, and directions in which it slides are pinned. That can leave one cell's modulus a fifth too high. The moduli are Voigt's averages, an upper bound. Neighbours are counted within 0.4 Å of the sum of their covalent radii but not across four-membered rings, and their means are over the atoms. The mean bond length averages each kind of bond's median. The formation energy is from the elements' crystals and molecules, whose runs had their own cutoff and k-meshes, with no correction. The electrons' responses are plain r²SCAN's. The spectrum is of independent electrons on a finer mesh, with the empty bands raised by HSE06's shift. Tauc's line is fitted where α is 100,000 to 400,000 per cm. The index is at 1550 nm, from that spectrum alone. The index leaves out the defects' absorption, below the Tauc gap or under 0.25 eV in r²SCAN. A nearly gapless cell's index can be a fifth from the others'.", "check_against_measurements": {"summary": "Against measurements on chalcogenide films and glasses, this method's mean error, and its root-mean-square error in a change, were: density 3% low and 4% (32 cases, and 1 with no value); Young's modulus 14% low and 20% (32 cases); index 7% high and 11% (18 cases); dielectric constant κ 4% high and 24% (8 cases, and 2 with no value); Tauc gap 22% low and 29% (27 cases). Over amorphous materials of all sorts, they were 1% high and 2% for 50 bond lengths, and 1% high and 13% for 53 coordination numbers. Between like materials the Tauc gap did no better than predicting no change. There were too few cases to judge dielectric constant κ. No formation energy or thermal conductivity was compared.", "properties": {"density": {"bar": "met", "least_change_taken_as_resolved": "10%"}, "Young's modulus": {"bar": "missed, with an error in a change of 20%, against a bar of 13% and 44% for predicting no change", "least_change_taken_as_resolved": "22%"}, "refractive index": {"bar": "missed, with an error in a change of 11%, against a bar of 3.5% and 22% for predicting no change", "least_change_taken_as_resolved": "13%"}, "mean bond length": {"bar": "missed, with an error in a change of 2.7% among films, against a bar of 2% and 22% for predicting no change", "least_change_taken_as_resolved": "4%"}, "mean coordination number": {"bar": "missed, with an error in a change of 13% (15% among films), against a bar of 10% and 69% for predicting no change", "least_change_taken_as_resolved": "17%"}}, "failed": {"Tauc gap, between like materials": "an error in a change of 29%, against a bar of 9% and 24% for predicting no change"}}, "atoms_in_the_cell": {"Ge": 22, "Se": 78}, "density_g_per_cm3": 4.144, "youngs_modulus_gpa": 11.099, "mean_coordination": 2.44, "mean_bond_length_angstrom": 2.375, "formation_energy_ev_per_atom": -0.116, "static_dielectric_constant": 7.253, "refractive_index": 2.419, "tauc_gap_ev": 1.855, "bulk_modulus_gpa": 9.802, "shear_modulus_gpa": 4.232, "electronic_dielectric_constant": 5.829, "hse06_gap_between_levels_at_gamma_ev": 2.024, "failures": [], "structure_from_the_learned_potential": {"cubic_cell_side_angstrom": 14.65, "positions_angstrom": {"Ge": [[0.555, 1.754, 13.772], [6.808, 1.116, 8.126], [2.07, 6.737, 8.608], [8.934, 9.922, 13.457], [9.751, 7.252, 10.644], [10.91, 7.639, 6.243], [0.283, 12.568, 7.385], [12.969, 14.287, 9.27], [6.665, 11.393, 1.06], [13.437, 2.433, 10.967], [14.286, 8.438, 14.159], [1.224, 2.458, 2.462], [6.154, 12.499, 8.449], [2.157, 6.258, 5.187], [7.561, 8.511, 5.396], [6.377, 3.214, 10.269], [7.713, 2.618, 13.462], [13.754, 10.322, 1.825], [0.895, 7.042, 11.884], [0.589, 12.039, 4.483], [14.574, 13.749, 1.428], [5.277, 9.255, 2.823]], "Se": [[12.273, 0.415, 11.366], [10.932, 5.625, 9.344], [8.845, 0.247, 9.084], [9.105, 0.68, 13.868], [5.005, 4.264, 11.933], [11.707, 3.55, 4.672], [9.962, 14.153, 6.185], [13.86, 13.65, 5.546], [0.677, 14.037, 9.172], [9.98, 3.388, 6.275], [3.853, 12.436, 9.191], [9.929, 0.888, 1.367], [3.923, 13.377, 11.304], [10.322, 9.55, 10.18], [12.391, 8.621, 0.911], [4.655, 1.2, 3.029], [2.769, 1.955, 4.222], [0.535, 14.025, 13.826], [12.583, 4.042, 12.451], [10.949, 10.354, 12.274], [11.819, 12.264, 8.772], [5.466, 9.429, 0.454], [0.494, 5.658, 10.015], [1.059, 10.039, 0.521], [6.384, 8.057, 11.722], [10.779, 13.493, 4.029], [9.009, 11.344, 0.684], [3.1, 9.262, 3.738], [4.291, 5.625, 6.014], [10.528, 4.006, 2.763], [2.236, 7.187, 3.004], [8.843, 1.494, 5.548], [1.097, 2.223, 11.546], [13.991, 8.81, 11.846], [10.073, 6.383, 2.944], [8.517, 3.15, 11.306], [5.707, 9.227, 6.702], [2.358, 2.573, 0.412], [6.039, 4.418, 1.576], [7.106, 10.368, 8.212], [13.617, 10.806, 8.318], [0.146, 4.55, 2.909], [13.868, 1.128, 2.424], [8.052, 4.37, 0.416], [7.015, 10.281, 12.015], [10.338, 6.628, 12.877], [3.769, 13.214, 14.433], [8.81, 7.688, 14.282], [7.003, 3.514, 7.948], [1.254, 7.862, 6.703], [13.502, 3.003, 8.658], [0.611, 6.259, 14.095], [6.235, 2.881, 3.355], [7.759, 13.105, 10.138], [5.185, 1.213, 9.846], [3.056, 8.595, 9.684], [12.372, 6.864, 7.976], [6.13, 11.409, 3.385], [2.15, 11.691, 6.254], [5.337, 2.334, 13.239], [9.115, 10.19, 4.708], [10.707, 9.999, 6.425], [8.711, 6.794, 6.571], [0.529, 4.507, 5.222], [6.596, 7.421, 3.525], [1.773, 12.807, 2.592], [11.884, 7.216, 4.077], [12.18, 1.273, 7.715], [12.642, 12.382, 1.395], [3.358, 11.61, 12.812], [3.301, 4.805, 7.979], [7.479, 7.095, 9.886], [6.117, 13.343, 14.499], [8.836, 13.932, 2.796], [3.177, 7.674, 11.832], [14.081, 9.996, 4.134], [6.116, 14.065, 6.621], [13.073, 2.72, 14.383]]}}, "structure_relaxed_by_dft": {"cubic_cell_side_angstrom": 14.595, "positions_angstrom": {"Ge": [[0.507, 1.702, 13.731], [6.783, 1.278, 8.079], [2.166, 6.736, 8.526], [8.928, 9.909, 13.439], [9.61, 7.182, 10.626], [10.741, 7.555, 6.222], [0.262, 12.486, 7.356], [12.913, 14.177, 9.273], [6.653, 11.481, 1.074], [13.315, 2.4, 10.951], [14.183, 8.337, 14.047], [1.29, 2.34, 2.484], [6.075, 12.609, 8.341], [2.299, 6.258, 5.131], [7.435, 8.524, 5.395], [6.39, 3.401, 10.199], [7.712, 2.692, 13.395], [13.69, 10.182, 1.828], [0.9, 7.003, 11.758], [0.59, 11.922, 4.459], [14.495, 13.627, 1.423], [5.249, 9.296, 2.786]], "Se": [[12.196, 0.364, 11.374], [10.817, 5.512, 9.375], [8.799, 0.31, 9.002], [9.006, 0.66, 13.753], [5.042, 4.493, 11.867], [11.918, 3.615, 4.78], [9.872, 14.138, 6.158], [13.748, 13.513, 5.497], [0.673, 13.966, 9.147], [10.144, 3.429, 6.36], [3.777, 12.513, 9.087], [9.846, 0.866, 1.292], [3.903, 13.398, 11.227], [10.263, 9.446, 10.157], [12.299, 8.512, 0.877], [4.585, 0.861, 2.8], [2.848, 1.697, 4.172], [0.464, 13.912, 13.753], [12.484, 4.012, 12.448], [10.971, 10.213, 12.252], [11.748, 12.163, 8.735], [5.423, 9.541, 0.421], [0.585, 5.59, 9.888], [1.01, 9.963, 0.451], [6.34, 8.1, 11.774], [10.603, 13.415, 3.977], [8.996, 11.416, 0.67], [3.061, 9.265, 3.676], [4.463, 5.681, 5.939], [10.772, 3.835, 2.816], [2.267, 7.167, 2.932], [8.935, 1.621, 5.525], [1.045, 2.197, 11.511], [13.855, 8.706, 11.728], [9.968, 6.122, 2.929], [8.538, 3.262, 11.25], [5.586, 9.25, 6.718], [2.376, 2.444, 0.398], [6.218, 4.19, 1.83], [7.022, 10.464, 8.147], [13.562, 10.719, 8.315], [0.258, 4.441, 3.013], [13.832, 1.076, 2.439], [8.169, 4.262, 0.566], [7.065, 10.302, 11.953], [10.15, 6.554, 12.863], [3.687, 13.229, 14.381], [8.733, 7.729, 14.333], [7.067, 3.657, 7.877], [1.353, 7.874, 6.629], [13.396, 2.971, 8.644], [0.595, 6.171, 13.961], [6.345, 2.317, 3.276], [7.607, 13.21, 10.105], [5.162, 1.405, 9.797], [3.114, 8.604, 9.633], [12.2, 6.783, 7.975], [6.117, 11.428, 3.41], [2.163, 11.632, 6.241], [5.316, 2.539, 13.156], [8.986, 10.237, 4.783], [10.61, 9.913, 6.451], [8.541, 6.726, 6.504], [0.802, 4.4, 5.297], [6.561, 7.446, 3.459], [1.767, 12.647, 2.532], [11.648, 7.25, 4.001], [12.096, 1.206, 7.727], [12.563, 12.255, 1.485], [3.429, 11.603, 12.752], [3.434, 4.825, 7.883], [7.322, 7.162, 9.854], [6.046, 13.473, 14.544], [8.652, 13.975, 2.786], [3.157, 7.728, 11.809], [14.086, 9.824, 4.128], [6.041, 14.212, 6.53], [12.988, 2.679, 14.38]]}}, "run_times": ["melt and quench on a learned NEP in LAMMPS, and an anneal on PET-MAD-S 1.6, 6 runs (100 atoms): 655 to 1,110 s each on 4 vCPUs (AMD EPYC, Intel Xeon).", "r²SCAN+rVV10 relaxation in VASP, 6 runs (100 atoms): 579 to 5,581 s each on 16 vCPUs (AMD EPYC, Intel Xeon).", "r²SCAN response to a field in VASP, 4 runs (100 atoms): 1,027 to 1,499 s each on 16 vCPUs (AMD EPYC, Intel Xeon).", "r²SCAN+rVV10 force constants in VASP, 4 runs (100 atoms): 448 to 564 s each on 16 vCPUs (Intel Xeon).", "r²SCAN+rVV10 elastic constants in VASP, 5 runs (100 atoms): 646 to 881 s each on 16 vCPUs (AMD EPYC, Intel Xeon).", "HSE06 levels in VASP, 4 runs (100 atoms): 151 to 216 s each on 16 vCPUs (AMD EPYC, Intel Xeon).", "r²SCAN optical spectrum in VASP, 4 runs (100 atoms): 406 to 620 s each on 16 vCPUs (AMD EPYC, Intel Xeon)."]}